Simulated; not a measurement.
{"formula": "Sr2TiRuO6", "space_group": "P4/mmm", "property": "band gap", "method": {"name": "HSE06, without phonons or spin–orbit coupling", "program": "dft", "known_error": "In our tests HSE06 and r²SCAN disagreed on which magnets are half-metals, as on Co₂MnSi and Co₂FeSi, and we have no test of one spin's gap against measurement."}, "notes": ["HSE06 exaggerates a metal's splitting of the spins, and can make a half-metal of one that really has no such gap, or no moments.", "The calculation keeps the crystal's symmetry, so it could miss a gap that needs orbitals or charges to order, or atoms to pair.", "Spin–orbit coupling, which is left out, can open a gap in a partly filled 4d or 5d shell.", "The remaining notes are on the crystal's structure and ground state.", "Without a U, r²SCAN can turn an insulating oxide or halide with moments into a metal.", "r²SCAN can give a metal moments that are too large, or that the real one lacks, and can choose the wrong order."], "caution": "The crystal's structure or ground state is in some doubt; see the notes after the results.", "values": {"band_gap_eV": 0.0, "gap_of_one_spin_eV": 1.66}, "structure": {"cell": {"a": 3.915, "c": 7.854}, "sites": [["Sr", "2g", 0, 0, 0.2465], ["Ti", "1c", 0.5, 0.5, 0], ["Ru", "1d", 0.5, 0.5, 0.5], ["O", "2e", 0, 0.5, 0.5], ["O", "2f", 0, 0.5, 0], ["O", "2h", 0.5, 0.5, 0.2465]], "relaxed_in": "r²SCAN", "starting_structure": "a calculated one from the Materials Project"}, "ground_state": {"method": "r²SCAN", "program": "dft", "energy_above_hull_meV_per_atom": 15, "band_gap_eV": 0.0, "magnetic_order": "ferromagnetic", "kind_of_order_is_decided_in_this_method": false}, "notes_on_the_results": {"notes": ["It is a half-metal in HSE06: the majority spin has a gap of 1.66 eV, with the Fermi level about 1.2 eV above the gap's lower edge.", "In r²SCAN it isn't a half-metal.", "The remaining notes are on the crystal's structure and ground state.", "The crystal lies 15 meV per atom above another structure of this formula, one from OQMD in space group Fm-3m.", "The magnetic order is undecided, since the lowest states are too close to rank with confidence.", "The Ru ions lie on a symmetry axis and, by a rough count from the net moment, may have their d level partly filled, and no run started from a Jahn–Teller distortion that alternates from ion to ion. So r²SCAN could have missed a gap that needs such a distortion, or an order of the orbitals or charges.", "The ground state leaves out spin–orbit coupling, which is strong on Ru, and can change or remove the moments, and with them the order and any gap."]}, "run_times": {"this_property": ["HSE06 single point with band energies, 2 runs (10 atoms, 128 k-points, bands at 1 k-point, spin-polarised): 19 to 59 s each on 16 vCPUs.", "PBEsol+U single point, 3 runs (10 atoms, 18 k-points, spin-polarised): 3 to 5 s each on 4 vCPUs (AMD EPYC), summing to 13 s.", "PBEsol+U search for the lowest filling of the orbitals (10 atoms, 18 k-points, spin-polarised, light settings): 28 s on 4 vCPUs (AMD EPYC).", "PBEsol+U single point (10 atoms, 18 k-points, spin-polarised): 6 s on 4 vCPUs (AMD EPYC).", "Together these used 24 vCPU-minutes."]}}